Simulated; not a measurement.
{"title": "A matched pair for the selective deposition of HfO₂: HfCl₄, with iPrOH as the inhibitor, on Cu(111) and on HfO₂", "precursor": "HfCl₄ [hafnium tetrachloride]", "inhibitor": "iPrOH [isopropanol]", "co-reactant": "H₂O [water]", "series": ["Selective deposition: HfCl₄ [hafnium tetrachloride], after each inhibitor, on two surfaces. The first is bare Cu(111), and the second is amorphous HfO₂ with 6.7 OH per nm²"], "method": "Plane-wave PAW DFT, on periodic slabs. Learned potentials quenched any glass and proposed the poses and paths, and r²SCAN+rVV10 refined the lowest, so it gives the structures, bond lengths and charges. The other functionals' energies are single points on those structures, with hybrids only where the slab has a gap. A lower pose or path may exist, and only a few sorts of first reaction were searched. On a layer those were up to three sorts at what is left of the surface, and one attack on the inhibitor.", "known_errors": "Such calculations failed our test of whether they predict a measured selectivity. A kinetic rule, which we fixed beforehand, turned their energies into a call of growth on one surface, on the other, or with no selectivity. It was right for 22 of 50 published cases (44%), where always saying “no selectivity” is right for 25. Of the 25 selective cases it got 6 and had 3 backwards, and it called 9 of the other 25 selective. Where all the functionals agreed it was right for 19 of 38. On 24 further cases it got 11, as does that same guess. This tests the slabs, the energies and that rule together, and says nothing of any one energy's accuracy. The simpler comparisons of rates that are given here weren't tested themselves, and neither they nor the methods' agreement should be read as a forecast of whether or where a film grows. Each surface is one small, ideal patch, which is taken to stay as it is. A rate is that of the most reactive site that was found, however scarce, so a face with few such sites can seem as reactive as one with many. Steps, grain boundaries, dirt, later reactions, the precursor's decomposition in the gas and the growth of nuclei are left out, so a ratio of first steps' rates isn't a film's selectivity. This method's transition states missed our check against measurements: r²SCAN+rVV10 put 18 of 19, mostly of small molecules on silicon and metals, lower against the gas than experiments do, and was off by 0.38 eV on average (76% of their mean size, or 3.7 decades in a rate at 250 °C), and rev-vdW-DF2 by 0.30 eV (59%). A second check judged r²SCAN+rVV10's mean errors by pass marks that we fixed beforehand. Its measurements are mostly of small molecules, and its desorptions mostly of weakly bound ones, near 200 K. The 55 free-energy barriers to desorption from metals were 22% off, mostly too high, which passes, but is no better than guessing one value for all (rev-vdW-DF2 was 30% off, mostly too low, and misses). Without Au and Ag r²SCAN+rVV10's error is 32%, which would miss. The 31 on bare oxides and graphite were 18% off, which passes (rev-vdW-DF2 was 29% off, and misses). The 20 prefactors of desorption were 1.5 decades off, mostly too high, which only just passes, but is no better than guessing one value for all. The 16 free-energy barriers to a first reaction on metals were 26% off, mostly too low, which misses (rev-vdW-DF2 was 26% off, mostly too low, and misses). The 14 free-energy barriers to a layer's decomposition on metals were 51% off, mostly too high, which misses, and is no better than guessing one value for all (rev-vdW-DF2 was 50% off, and misses). The worst was four times too high, in a perfect layer that left its fragments no free site, and 3 more layers gave no value. The 10 chances that a precursor reacts at a collision were 4.2 decades off, too high in 8, which misses, and is no better than guessing one value for all (rev-vdW-DF2 was 4.0 decades off, too high in 8, and misses). About half of those references are our estimates from the dose that saturates a face, whereas the calculation is for its best site. The 12 chances that H₂ or CH₄ reacts at a collision with a metal were 1.6 decades off, too high in 12, which passes (rev-vdW-DF2 was 1.0 decades off, too high in 10, and passes). The 43 full layers' densities were 27% off, which misses. On metals the outcome was right for 42 of 43 molecules that react on heating, and 18 of 27 that leave whole, which misses. Another 5 of its slowest cases hadn't ended. No rate was checked for a precursor of Mo, Ru or Hf, on a native oxide, or for any precursor on a layer.", "definitions": "Energies are electronic ones, in eV, with no zero-point term. A binding energy, a top and a reaction energy count from the surface and the molecule apart, and are negative where they lie lower. A reaction's top is its highest saddle, or what stands in for one, and its products may lie higher still. Its barrier is that top above the whole molecule's bound state, as it's given. No barrier was searched between that state and the gas or a path's start, so the desorption barrier is taken as the binding's size. A reaction's values are those of the site where its path was followed, and its product may lie lower at another. A table of the fastest reaction's rates takes each method's own fastest at each temperature. But on a layer each reaction's way in from the gas was followed too, and gives the top where it's the harder step. A layer's loss counts from the intact layer, with any co-reactant apart. It's that of one of the better-held molecules, so a weaker one may go sooner, and the last ones later. A method that has no value for it is given r²SCAN+rVV10's in the fates. Those and the uptakes are a freshly dosed layer's, before any co-reactant. A star marks what is bound to the surface, and ·H a molecule or ligand that has taken up a hydrogen.", "rates": {"about": "Rates are by transition-state theory, from each named method's energies on r²SCAN+rVV10's structures, with a value for each temperature. The spread is the range of the methods' logarithms. rev-vdW-DF2 and optB88-vdW are close kin, so their agreement shows little. Gases are ideal, with their translation, rigid rotation, symmetry number and spin. Calculated vibrations are r²SCAN+rVV10's harmonic ones, of the whole molecule and of the surface's light atoms that it engages. A small imaginary one counts as real, and any under 50 cm⁻¹ is raised to that. Vibrations from the clean face are r²SCAN+rVV10's harmonic ones for the same sort of state without the inhibitor, so they leave out any entropy that crowding takes. Estimated vibrations come from a rule of ours, which turns a gas's rigid motions into soft vibrations and is fitted to calculated ones, so their prefactors are only typical ones. On 919 calculated states, most of them outside that fit, it misses the free energy's thermal part by 12% on average (about 13-fold in a rate at 280 °C), and by far more with bulky ligands, so it's shifted to match a like calculated state where there is one. Every site is taken to cover 0.2 nm², to match the calculated one, to ignore its neighbours and to trap each molecule that strikes it while it's empty. Desorption follows from that by detailed balance. “At once” marks a constant over kT/h, about 10¹³ s⁻¹, where this theory fails and no spread is given. A reaction's rate is how fast an unreacted site is converted for good, if that were its only reaction. A product can fall back until its by-product leaves, or until a further step uses it up, which is assumed to take a second. Only the time that a site spends unreacted is counted, so a rate can exceed that step's. A layer's group that leaves as a molecule counts as lost only once it's in the gas. An H atom that splits off an arriving molecule on a metal is assumed not to return. The rate includes the wait for a molecule, so it can't exceed the collisions, and methods that all reach that limit may still differ on the barrier. Tunnelling, other conformers and a weakly bound molecule's free gliding are left out, so the spread isn't the whole error. These are single steps on an ideal face, and not rates of growth.", "celsius": [150, 250, 350], "pressures_Pa": {"precursor": 10, "inhibitor": 100, "co-reactant": 100}}, "surfaces": {"Cu(111)": {"is": "bare Cu(111)", "work_function_eV": {"r²SCAN+rVV10": 4.93}}, "HfO₂": {"is": "amorphous HfO₂ with 6.7 OH per nm²", "note": "This is one patch of 1.2 nm² of one glass, whose sites differ from each other and from other patches'.", "slab's_band_edges_from_the_vacuum_eV": {"r²SCAN+rVV10": {"highest_filled": -5.69, "lowest_empty": -1.4}, "HSE06-D3(BJ)": {"highest_filled": -6.39, "lowest_empty": -1.07}}}}, "precursor_on_the_clean_surfaces": {"Cu(111)": {"cell": "0.88 nm², 64 atoms before the gas, 4×4 k-points and 510 eV", "whole_molecule": {"held_by": "4 bonds between its Hf and the face's Cu and 3 bonds between its Cl and the face's Cu", "shortest_distances_Å": {"its Hf to the face's Cu": 2.51, "its Cl to the face's Cu": 2.43}, "its_most_stretched_bond": "Hf–Cl, by 8%", "bader_charge_of_the_bound_molecule_e": -0.3, "binding_energy_eV": {"r²SCAN+rVV10": -1.24, "rev-vdW-DF2": -0.72, "optB88-vdW": -0.78, "spread": "0.52 eV (42%)"}, "vibrations": "calculated", "desorption": {"log10_prefactor_per_second_at_250_C": 16.5, "log10_rate_constant_per_second": {"r²SCAN+rVV10": [3.0, 5.6, 7.4], "rev-vdW-DF2": [9.2, 10.6, 11.6], "optB88-vdW": [8.5, 10.1, 11.1], "spread": [6.2, 5.0, 4.2]}}}, "fastest_reaction_by_r²SCAN+rVV10_at_250_C": {"equation": "HfCl₄ → HfCl₃* + Cl*", "doubts": ["Some of these results are doubtful; see the notes after them."], "sort": "scission of its Hf–Cl bond", "lengths_at_its_top_Å": {"Hf–Cl, parting": 2.95}, "bader_charge_of_the_gas's_atoms_at_its_end_e": -0.21, "reaction_energy_eV": {"r²SCAN+rVV10": -1.19, "rev-vdW-DF2": -0.71, "optB88-vdW": -0.77, "spread": "0.48 eV (40%)"}, "vibrations": "calculated", "log10_prefactor_per_second_at_250_C": 12.8, "notes_on_the_results": {"doubts": ["By r²SCAN+rVV10 at 250 °C its product mostly falls back, so its rate rests on the assumed further step, and would be higher if that is quicker, as when its parts move apart on the metal or one of them desorbs."]}}}, "HfO₂": {"cell": "1.19 nm², 105 atoms before the gas, 1×1 k-points and 540 eV", "whole_molecule": {"held_by": "2 bonds between its Hf and the face's O, 1 bond between its Cl and the face's Hf and 2 hydrogen bonds between its Cl and the face's H", "shortest_distances_Å": {"its Hf to the face's O": 2.13, "its Cl to the face's Hf": 2.75, "its Cl to the face's H": 2.24}, "its_most_stretched_bond": "Hf–Cl, by 9%", "bader_charge_of_the_bound_molecule_e": -0.12, "binding_energy_eV": {"r²SCAN+rVV10": -2.85, "rev-vdW-DF2": -2.36, "optB88-vdW": -2.59, "HSE06-D3(BJ)": -3.03, "ωB97M-V": -3.01, "spread": "0.67 eV (24%)"}, "vibrations": "calculated", "desorption": {"log10_prefactor_per_second_at_250_C": 17.6, "log10_rate_constant_per_second": {"r²SCAN+rVV10": [-15.0, -8.7, -4.5], "rev-vdW-DF2": [-9.2, -4.1, -0.6], "optB88-vdW": [-11.9, -6.3, -2.5], "HSE06-D3(BJ)": [-17.2, -10.5, -6.0], "ωB97M-V": [-16.9, -10.3, -5.9], "spread": [8.0, 6.4, 5.4]}}}, "fastest_reaction_by_r²SCAN+rVV10_at_250_C": {"equation": "O–H* + HfCl₄ → O–HfCl₃* + HCl", "sort": "exchange of its Cl with the face's O–H", "lengths_at_its_top_Å": {"O–H, parting": 1.39, "H–Cl, forming": 1.43, "Hf–O, forming": 1.88}, "reaction_energy_with_the_by_product_in_the_gas_eV": {"r²SCAN+rVV10": -1.53, "rev-vdW-DF2": -1.23, "optB88-vdW": -1.38, "HSE06-D3(BJ)": -1.68, "ωB97M-V": -1.65, "spread": "0.45 eV (29%)"}, "desorption_barrier_of_the_by_product_eV": {"r²SCAN+rVV10": 0.39, "rev-vdW-DF2": 0.37, "optB88-vdW": 0.41, "HSE06-D3(BJ)": 0.42, "ωB97M-V": 0.34, "spread": "0.08 eV (21%)"}, "vibrations": "calculated", "log10_prefactor_per_second_at_250_C": 12.5}, "other_reactions": [{"equation": "HfCl₄ → HfCl₃* + Cl*", "r²SCAN+rVV10": {"reaction_energy_eV": -2.65}, "notes_on_the_results": {"doubts": ["At 250 °C its product mostly falls back."]}}]}}, "inhibitor_on_the_clean_surfaces": {"Cu(111)": {"cell": "0.88 nm², 64 atoms before the gas, 4×4 k-points and 540 eV", "whole_molecule": {"held_by": "1 bond between its O and the face's Cu", "shortest_distances_Å": {"its O to the face's Cu": 2.18}, "bader_charge_of_the_bound_molecule_e": 0.0, "binding_energy_eV": {"r²SCAN+rVV10": -0.71, "rev-vdW-DF2": -0.52, "optB88-vdW": -0.6, "spread": "0.19 eV (27%)"}, "vibrations": "calculated", "desorption": {"log10_prefactor_per_second_at_250_C": 16.2, "log10_rate_constant_per_second": {"r²SCAN+rVV10": [8.8, 10.2, 11.2], "rev-vdW-DF2": [11.1, 12.1, 12.7], "optB88-vdW": [10.1, 11.3, 12.1], "spread": [2.3, 1.9, 1.5]}}}, "fastest_reaction_by_r²SCAN+rVV10_at_250_C": {"equation": "iPrOH → OiPr* + H*, by O–H scission", "doubts": ["Some of these results are doubtful; see the notes after them."], "sort": "scission of its O–H bond", "lengths_at_its_top_Å": {"O–H, parting": 1.37}, "bader_charge_of_the_gas's_atoms_at_its_end_e": -0.89, "reaction_energy_eV": {"r²SCAN+rVV10": -1.07, "rev-vdW-DF2": -0.6, "optB88-vdW": -0.67, "spread": "0.47 eV (44%)"}, "vibrations": "calculated", "log10_prefactor_per_second_at_250_C": 12.8, "notes_on_the_results": {"doubts": ["By r²SCAN+rVV10 at 250 °C its H could return within a second, so its rate holds only if that H is carried off.", "Its reaction energy is that of a lower form of the product, to which no way was calculated."]}}, "other_reactions": [{"equation": "iPrOH → C₃H₇O* + H*, by C–H scission", "doubts": ["Some of these results are doubtful; see the notes after them."], "r²SCAN+rVV10": {"reaction_energy_eV": 0.12}, "notes_on_the_results": {"doubts": ["Its reaction energy is that of a lower form of the product, to which no way was calculated."]}}]}, "HfO₂": {"cell": "1.19 nm², 105 atoms before the gas, 1×1 k-points and 540 eV", "whole_molecule": {"held_by": "1 bond between its O and the face's Hf and 1 hydrogen bond between its H and the face's O", "shortest_distances_Å": {"its O to the face's Hf": 2.39, "its H to the face's O": 2.1}, "bader_charge_of_the_bound_molecule_e": 0.01, "binding_energy_eV": {"r²SCAN+rVV10": -1.25, "rev-vdW-DF2": -1.05, "optB88-vdW": -1.25, "HSE06-D3(BJ)": -1.26, "ωB97M-V": -1.31, "spread": "0.26 eV (21%)"}, "vibrations": "calculated", "desorption": {"log10_prefactor_per_second_at_250_C": 17.3, "log10_rate_constant_per_second": {"r²SCAN+rVV10": [3.7, 6.3, 8.1], "rev-vdW-DF2": [6.0, 8.2, 9.7], "optB88-vdW": [3.7, 6.3, 8.1], "HSE06-D3(BJ)": [3.6, 6.3, 8.0], "ωB97M-V": [3.0, 5.7, 7.6], "spread": [3.0, 2.5, 2.1]}}}, "fastest_reaction_by_r²SCAN+rVV10_at_250_C": {"equation": "OH* + iPrOH → OiPr* + H₂O", "sort": "condensation of its O–H with the face's O–H group", "lengths_at_its_top_Å": {"O–H, parting": 1.18, "H–O, forming": 1.24, "Hf–O, forming": 2.21}, "desorption_barrier_of_the_by_product_eV": {"r²SCAN+rVV10": 1.0, "rev-vdW-DF2": 0.87, "optB88-vdW": 0.96, "HSE06-D3(BJ)": 0.88, "ωB97M-V": 1.01, "spread": "0.14 eV (14%)"}, "vibrations": "calculated", "log10_prefactor_per_second_at_250_C": 12.8}, "other_reactions": [{"equation": "iPrOH → OiPr* + H*, by O–H scission", "r²SCAN+rVV10": {"reaction_energy_eV": -1.1}, "notes_on_the_results": {"doubts": ["At 250 °C its product mostly falls back."]}}]}}, "inhibitor_layers": {"Cu(111)": {"form": "a layer of C₃H₇O from iPrOH, held by O–Cu bonds (iPrOH → C₃H₇O* + ½ H₂)", "molecules_in_the_cell": 5, "molecules_per_nm2": 3.4, "height_Å": 4.3, "bonds_to_the_face": {"O–Cu": {"for_each_molecule": 3.0, "mean_Å": 2.02}}, "share_of_the_face_hidden_from_above": 0.8, "widest_opening_from_above_Å": 2.2, "widest_opening_with_one_missing_Å": 3.7, "energy_of_adding_the_first_eV": {"r²SCAN+rVV10": -0.74, "rev-vdW-DF2": -0.42, "optB88-vdW": -0.52, "spread": "0.32 eV (43%)"}, "loss_by_heat": {"equation": "C₃H₇O* → C₃H₆O + H*", "reaction_energy_with_the_by_product_in_the_gas_eV": {"r²SCAN+rVV10": 1.11, "rev-vdW-DF2": 0.87, "optB88-vdW": 1.04, "spread": "0.24 eV (22%)"}, "vibrations": "calculated", "log10_rate_per_molecule_per_second": {"r²SCAN+rVV10": [1.7, 4.0, 5.6], "rev-vdW-DF2": [2.4, 4.5, 6.0], "optB88-vdW": [1.7, 4.0, 5.6], "spread": [0.7, 0.5, 0.4]}}, "loss_by_H₂O": {"equation": "C₃H₇O* + H₂O → iPrOH + OH*", "note": "In r²SCAN+rVV10 its top is crossed far faster than this, and the rate is set by the escape of what leaves.", "reaction_energy_with_the_by_product_adsorbed_eV": {"r²SCAN+rVV10": -0.36, "rev-vdW-DF2": -0.27, "optB88-vdW": -0.31, "spread": "0.09 eV (25%)"}, "reaction_energy_with_the_by_product_in_the_gas_eV": {"r²SCAN+rVV10": 0.53, "rev-vdW-DF2": 0.46, "optB88-vdW": 0.58, "spread": "0.12 eV (23%)"}, "vibrations": "calculated", "log10_rate_per_molecule_per_second": {"r²SCAN+rVV10": [1.1, 2.3, 3.0], "rev-vdW-DF2": [2.0, 3.0, 3.5], "optB88-vdW": [0.6, 1.9, 2.7], "spread": [1.4, 1.1, 0.8]}}}, "HfO₂": {"form": "a layer of C₃H₇O from iPrOH, held by O–Hf bonds, in place of some of the face's OH (iPrOH + OH* → C₃H₇O* + H₂O)", "molecules_in_the_cell": 6, "molecules_per_nm2": 5.0, "height_Å": 2.8, "bonds_to_the_face": {"O–Hf": {"for_each_molecule": 1.7, "mean_Å": 2.15}}, "share_of_the_face_hidden_from_above": 0.91, "widest_opening_from_above_Å": 1.8, "widest_opening_with_one_missing_Å": 1.9, "face's_protons_left_in_the_cell": {"O–H": 2}, "energy_of_adding_the_first_eV": {"r²SCAN+rVV10": -0.2, "rev-vdW-DF2": -0.16, "optB88-vdW": -0.26, "HSE06-D3(BJ)": -0.26, "ωB97M-V": -0.23, "spread": "0.10 eV (50%)"}, "loss_by_heat": {"equation": "C₃H₇O* + H* → iPrOH", "doubts": ["Some of these results are doubtful; see the notes after them."], "reaction_energy_with_the_by_product_in_the_gas_eV": {"r²SCAN+rVV10": 1.19, "rev-vdW-DF2": 0.93, "optB88-vdW": 1.13, "HSE06-D3(BJ)": 1.14, "ωB97M-V": 1.26, "spread": "0.33 eV (28%)"}, "vibrations": "calculated", "log10_rate_per_molecule_per_second": {"r²SCAN+rVV10": [4.9, 7.5, 9.0], "rev-vdW-DF2": [7.9, 9.4, 10.1], "optB88-vdW": [5.5, 7.9, 9.4], "HSE06-D3(BJ)": [5.5, 7.8, 9.1], "ωB97M-V": [4.1, 6.8, 8.4], "spread": [2.6, 1.7]}, "notes_on_the_results": {"doubts": ["The step C₃H₇O* + H* → iPrOH uses up a cell's 2 remaining acidic H, so by itself it can take at most 2 of its 6 molecules, and only thins the layer.", "The layer is crowded, in that its weakest molecule gains 0.6 eV less than a lone one in r²SCAN+rVV10. Any one molecule's loss can relieve that, so a fast loss may only thin the layer."]}}, "loss_by_H₂O": {"equation": "C₃H₇O* + H₂O → iPrOH + OH*", "doubts": ["Where a top has no imaginary vibration, its softest one is taken as the reaction's.", "Some of these results are doubtful; see the notes after them."], "reaction_energy_with_the_by_product_in_the_gas_eV": {"r²SCAN+rVV10": 0.09, "rev-vdW-DF2": 0.06, "optB88-vdW": 0.22, "HSE06-D3(BJ)": 0.15, "ωB97M-V": 0.22, "spread": "0.16 eV"}, "vibrations": "calculated", "log10_rate_per_molecule_per_second": {"r²SCAN+rVV10": [1.5, 1.6, 1.7], "rev-vdW-DF2": [-0.3, 0.1, 0.5], "optB88-vdW": [0.6, 0.9, 1.1], "HSE06-D3(BJ)": [-0.4, 0.0, 0.4], "ωB97M-V": [1.2, 1.3, 1.5], "spread": [1.9, 1.6, 1.3]}, "notes_on_the_results": {"doubts": ["Its top has no imaginary vibration among the atoms that were moved, so it's very flat, or needs more of the face to move.", "The layer is crowded, in that its weakest molecule gains 0.6 eV less than a lone one in r²SCAN+rVV10. Any one molecule's loss can relieve that, so a fast loss may only thin the layer."]}}, "notes_on_the_results": {"doubts": ["At 200 °C, with the inhibitor at 100 Pa and what it gives off at 0.1 Pa, this layer's free energy is about 0.2 eV a cell above that of a layer of 5 molecules, by r²SCAN+rVV10 and a lone molecule's thermal terms. So it would fill only with more of the inhibitor, or less of that gas."]}}}, "precursor_on_a_full_layer": {"Cu(111)": {"note": "These take the layer as given, though r²SCAN+rVV10 doesn't show it to stay at 150 or 250 or 350 °C.", "cell": "1.48 nm², with 163 atoms in the slab and its layer, 2×2 k-points and a cutoff of 540 eV", "whole_molecule": {"held_by": "no bond or hydrogen bond, going by distances", "shortest_distances_Å": {"its Cl to the face's Cu": 3.29}, "height_of_its_Hf_above_the_undisturbed_layer's_highest_heavy_atom_Å": 2.1, "bader_charge_of_the_bound_molecule_e": -0.03, "binding_energy_eV": {"r²SCAN+rVV10": -0.45, "rev-vdW-DF2": -0.36, "optB88-vdW": -0.59, "spread": "0.23 eV (51%)"}, "vibrations": "estimated", "desorption": {"log10_rate_constant_per_second": {"r²SCAN+rVV10": [12.5, "at once", "at once"], "rev-vdW-DF2": ["at once", "at once", "at once"], "optB88-vdW": [10.8, 11.9, 12.6]}}}, "fastest_reaction_by_r²SCAN+rVV10_at_250_C": {"equation": "[C₃H₇O]* + HfCl₄ → Cl* + [C₃H₇O]HfCl₃, where the inhibitor's group is in square brackets", "doubts": ["Some of these results are doubtful; see the notes after them."], "sort": "an attack at the O that anchors the inhibitor, with a ligand going to the face's Cu", "reaction_energy_with_the_by_product_in_the_gas_eV": {"r²SCAN+rVV10": -0.9, "rev-vdW-DF2": -1.0, "optB88-vdW": -0.91, "spread": "0.10 eV (11%)"}, "vibrations": "estimated", "notes_on_the_results": {"doubts": ["No barrier was found on the path to its product, so its rate is an upper limit.", "That nothing hinders its way from the gas is the learned potential's finding alone.", "In DFT its products didn't keep the equation's bonds while they lay together on the surface, so only their energy apart is given."]}}}, "HfO₂": {"note": "These take the layer as given, though r²SCAN+rVV10 doesn't show it to stay at 150 or 250 or 350 °C.", "cell": "1.19 nm², with 159 atoms in the slab and its layer, 1×1 k-points and a cutoff of 540 eV", "whole_molecule": {"held_by": "no bond or hydrogen bond, going by distances", "shortest_distances_Å": {"its Cl to an inhibitor's H": 2.89}, "height_of_its_Hf_above_the_undisturbed_layer's_highest_heavy_atom_Å": 1.1, "bader_charge_of_the_bound_molecule_e": 0.0, "binding_energy_eV": {"r²SCAN+rVV10": -0.45, "rev-vdW-DF2": -0.4, "optB88-vdW": -0.61, "HSE06-D3(BJ)": -0.58, "ωB97M-V": -0.52, "spread": "0.21 eV (47%)"}, "vibrations": "estimated", "desorption": {"log10_rate_constant_per_second": {"r²SCAN+rVV10": [12.4, "at once", "at once"], "rev-vdW-DF2": ["at once", "at once", "at once"], "optB88-vdW": [10.5, 11.7, 12.4], "HSE06-D3(BJ)": [10.9, 12.0, 12.7], "ωB97M-V": [11.6, 12.5, "at once"]}}}}}, "comparison": {"about": "These are calculated steps on ideal slabs, and no forecast of whether or where a film grows, even where the methods agree. A rule that we built on such steps called 22 of 50 published cases of selective deposition rightly (44%), where always saying “no selectivity” gets 25. What follows comes from the same states as the rates above. The precursor's uptake is how often an empty site gains it for at least a second. Where the bound molecule stays that long, every collision is assumed to count, less any that a calculated saddle before that state turns back. Otherwise it's the collisions times the chance of its likeliest reaction that leaves its central atom there. It has a range where a product can fall back or carry that atom off, or where the whole molecule, if it ignored its neighbours, would fill most sites but leaves within a second, as the further step that uses that state up takes a second or no time. Where r²SCAN+rVV10 has a by-product leave within that second, its calculated exit is the further step, and gives no range. By our own criterion the inhibitor stays where a lone molecule takes the layer's form within 100 s at 100 Pa, and then can't return to the gas within a second. A form that loses an H to a metal, or an acidic one to a bare metallic nitride's N or a metal's adsorbed O (whose hop to the metal is assumed), stays instead unless it's over 0.2 eV uphill in free energy, with that H adsorbed or gone as H₂ at 0.1 Pa, and always where we lack the H's energy. The layer is then taken to be complete, unless heat removes one of its molecules, or takes one over the top of a scission on a metal (other than a β hydrogen's), within a second, which may only thin it, and the precursor then has no rate. Nor has it where a form that wouldn't last crosses such a top, or loses one of two fragments other than H, sooner than it returns to the gas. Otherwise, where no form stays the surface is taken to be clean, though a few molecules may still break there, and where only another form does, whose layer wasn't calculated, the precursor has no rate. A layer is full by our own cut-off on what a further molecule gains, and a missing molecule's site is as it was before the inhibitor came. Further bonds, cross-links and reactions of a molecule's leftover ligands are left out, and only a few sorts of loss were searched. A form that has given off a by-product is assumed not to return, though on a hydroxylated oxide it might, by taking a neighbouring OH's proton.", "the_inhibitor's_fate": {"Cu(111)": {"r²SCAN+rVV10": ["thins or decomposes", "thins or decomposes", "thins or decomposes"], "rev-vdW-DF2": ["reacts too slowly to stay", "reacts too slowly to stay", "doesn't stay"], "optB88-vdW": ["reacts too slowly to stay", "reacts too slowly to stay", "thins or decomposes"]}, "HfO₂": {"r²SCAN+rVV10": ["is thinned by heat", "is thinned by heat", "is thinned by heat"], "rev-vdW-DF2": ["is thinned by heat", "is thinned by heat", "is thinned by heat"], "optB88-vdW": ["is thinned by heat", "is thinned by heat", "is thinned by heat"], "HSE06-D3(BJ)": ["is thinned by heat", "is thinned by heat", "is thinned by heat"], "ωB97M-V": ["is thinned by heat", "is thinned by heat", "is thinned by heat"]}}, "log10_of_the_precursor's_uptake_on_Cu(111)_over_that_on_HfO₂": {"without the inhibitor": {"r²SCAN+rVV10": ["-3.0 to 0.0", "-5.5 to 0.0", "-7.2 to 0.0"], "rev-vdW-DF2": ["-8.8 to 0.0", "-10.2 to 0.0", "-11.1 to -0.1"], "optB88-vdW": ["-8.1 to 0.0", "-9.6 to 0.0", "-10.6 to 0.0"], "spread": [5.8, 4.7, 3.9]}}, "at_250_C": {"the inhibitor": "By r²SCAN+rVV10, on Cu(111) the inhibitor thins or decomposes, and on HfO₂ it is thinned by heat. On Cu(111) the layer's form lasts only if the H that it loses is carried off. On Cu(111) heat removes a better-held molecule of the layer in about 10^-4 s (C₃H₇O* → C₃H₆O + H*, +1.1 eV). What that leaves can differ from the calculated gap. On Cu(111) H₂O removes a better-held molecule of the layer in about 10^-2 s (C₃H₇O* + H₂O → iPrOH + OH*, +0.5 eV). What that leaves can differ from the calculated gap. On HfO₂ heat removes a better-held molecule of the layer in about 10^-7 s (C₃H₇O* + H* → iPrOH, +1.2 eV), but that uses up the acidic H, and so only thins it. What that leaves can differ from the calculated gap. On HfO₂ H₂O removes a better-held molecule of the layer in very roughly 10^-2 s (C₃H₇O* + H₂O → iPrOH + OH*, +0.1 eV), which may only thin it, as it's crowded. What that leaves can differ from the calculated gap. By rev-vdW-DF2 and optB88-vdW, on Cu(111) it reacts too slowly to stay.", "without the inhibitor": "By r²SCAN+rVV10, on Cu(111) the precursor is taken up by reacting (HfCl₄ → HfCl₃* + Cl*), at about 10^-1 s⁻¹, or at about 10^4 s⁻¹ if that product, which can fall back, is used up at once. On HfO₂ the precursor binds by 2.8 eV and stays, and is assumed to be taken up at every collision, which is an upper limit, as any barrier on its way in is left out. Its calculated uptake is left undecided between the two by all 3 methods."}}, "run_times": {"about": "Measured hours of all the calculations that this pair draws on, most of which other records share. A card is a GPU.", "programs": ["dft", "dft", "PET-MAD-S 1.6.0", "dft-python", "simple-dftd3 1.7"], "r²SCAN+rVV10": {"core_hours": 2200.88}, "rev-vdW-DF2": {"core_hours": 241.1}, "optB88-vdW": {"core_hours": 232.0}, "HSE06-D3(BJ)": {"core_hours": 210.92, "card_hours": 0.07}, "ωB97M-V": {"core_hours": 738.15, "card_hours": 0.18}, "searches, and other runs": {"core_hours": 907.57, "card_hours": 0.31}}}